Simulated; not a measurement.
{"formula": "TaPt3Cu", "space_group": "C2/c", "property": "Bader charges", "method": {"name": "r²SCAN, with Bader's analysis of the density", "program": "our DFT code", "known_error": "In our tests on over 100 crystals, our DFT code's and VASP's mean charges of an element differed by 0.01 e in the median, and by about 0.3 e at most, in perchlorates, where our DFT code's match a calculation with all the electrons."}, "notes": ["Sites are numbered by element in the order of the structure's list, and are given only where an element's atoms differ by 0.05 e or more.", "A Bader charge is not an oxidation state: in a salt it's usually smaller, and in an alloy it also counts how the atoms share the space.", "Our own script averages the atoms' charges, and gives any maximum of the density on a bond between two like atoms of a non-metal or metalloid to those atoms.", "Electrons between the atoms, as in an electride, count as an atom's unless the density has a maximum there.", "The values leave out spin–orbit coupling."], "values": {"mean_charges_e": {"Ta": 1.76, "Pt": -0.66, "Cu": 0.23}, "charges_of_unlike_sites_e": {"Pt1": -0.5, "Pt2": -0.85, "Pt3": -0.64}, "mean_basin_volumes_Å3": {"Ta": 12.0, "Pt": 17.3, "Cu": 10.8}}, "structure": {"cell": {"a": 4.729, "b": 14.115, "c": 4.71, "beta": 107.69}, "sites": [["Ta", "4e", 0, 0.1473, 0.25], ["Pt", "4e", 0, 0.556, 0.25], ["Pt", "4e", 0, 0.7496, 0.25], ["Pt", "4e", 0, 0.9457, 0.25], ["Cu", "4e", 0, 0.3524, 0.25]], "relaxed_in": "r²SCAN", "starting_structure": "a calculated one from the Alexandria database"}, "ground_state": {"method": "r²SCAN", "program": "our DFT code", "energy_above_hull_meV_per_atom": 63, "magnetic_order": "none"}, "run_times": {"this_property": ["Our DFT code, r²SCAN single point with Bader charges (10 atoms, 675 k-points): 13 s on 16 vCPUs (AMD EPYC)."]}}